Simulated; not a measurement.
{"formula": "BiUTiO6", "space_group": "P-31c", "property": "electric field gradients and quadrupole couplings", "method": {"name": "r²SCAN+U (U = 1 eV on uranium and 1.4 eV on Ti)", "program": "dft", "known_error": "In our tests on 74 crystals, none a known magnet or with a U, 83 quadrupole couplings lay typically 10% from the measured ones, but small ones can be far off, and in four salts with nearly degenerate d orbitals Fe's Mössbauer splittings were mostly 1.6 to 3 times too large."}, "notes": ["The gradients are for atoms at rest. Vzz is the tensor's principal value of largest size. A coupling is the size of eQVzz/h, for the isotope's tabulated quadrupole moment Q (Stone, IAEA, INDC(NDS)-0833, 2021, and for Bi arXiv:2503.19488). The gradients are calculated with harder PAW data than usual, which can change the gradients at elements other than Bi by about a tenth.", "Spin–orbit coupling is left out, which can move the gradients at and beside Bi and U. In our tests it moved some heavy elements' by next to nothing, and Bi's in Bi₂Se₃ by over half.", "The gradients are those of the magnetic state, whose order, uneven filling of the orbitals or slight distortion can give a site a gradient or an asymmetry that the structure's symmetry forbids. Where it makes a site's atoms differ, the largest is given. An NQR line leaves out the hyperfine field of that order, which would split it.", "The remaining notes are on the crystal's structure and ground state.", "The ground state's moments on uranium are the spins alone, without the orbital moments that spin–orbit coupling brings. The real moments on uranium, and their order, may be quite different, or they may vanish.", "In our tests on UO₂, CeO₂ and CeF₃, the gap in r²SCAN+U was about 1 to 3 eV too narrow (against the measured gaps in Chen and Kaltsoyannis, J. Phys. Chem. C 126, 11426, 2022; Lukens et al., Chemical Science, 2023; and Itoh et al., Journal of Luminescence, 2009).", "With spin–orbit coupling a gap in r²SCAN+U is usually too narrow, so it needn't be nearer the real one than the gap without.", "r²SCAN+U can choose the wrong magnetic order, or give one to a crystal that really has none."], "caution": "The crystal's structure or ground state is in some doubt; see the notes after the results.", "structure": {"cell": {"a": 5.498, "c": 9.644}, "sites": [["Bi", "2b", 0, 0, 0], ["U", "2c", "1/3", "2/3", 0.25], ["Ti", "2d", "2/3", "1/3", 0.25], ["O", "12i", 0.0235, 0.3717, 0.6393]], "relaxed_in": "r²SCAN+U (U = 1 eV on uranium and 1.4 eV on Ti)", "starting_structure": "a calculated one from the Alexandria database"}, "values": {"sites": {"Bi": {"Vzz_1e21_V_per_m2": -4.22, "asymmetry": 0.0, "Vzz_axis": "along c", "isotope": "209Bi", "quadrupole_coupling_size_MHz": 43.1, "highest_NQR_line_MHz": 7.18}, "U": {"Vzz_1e21_V_per_m2": null}, "Ti": {"Vzz_1e21_V_per_m2": 1.46, "asymmetry": 0.0, "isotope": "49Ti", "quadrupole_coupling_size_MHz": 8.71, "highest_NQR_line_MHz": 1.87}, "O": {"Vzz_1e21_V_per_m2": 3.79, "asymmetry": 0.65, "isotope": "17O", "quadrupole_coupling_size_MHz": 2.34, "highest_NQR_line_MHz": 0.657}}}, "ground_state": {"method": "r²SCAN+U", "program": "dft", "energy_above_hull_meV_per_atom": 49, "magnetic_order": "ferromagnetic", "kind_of_order_is_decided_in_this_method": false}, "notes_on_the_results": {"notes": ["In 10²¹ V/m², Vzz comes out as +47.6 (asymmetry 0.00) at U. That isn't given as a value, since the f shell may be partly filled, and this calculation can't be relied on for which of its orbitals are filled.", "By Löwdin's projections, Bi's p orbital along the axis of Vzz holds 0.48 electrons, and the two across it 0.48 each on average. These counts move charge from anions to cations, so they compare only between sites with like neighbours, and to about 0.03 electron. In our tests an imbalance of under 0.2 electron followed the gradient poorly.", "The remaining notes are on the crystal's structure and ground state.", "The magnetic order is undecided, since the lowest states are too close to rank with confidence.", "The gap depends on the order: in r²SCAN+U and on the same k-points, another state, with opposed spins and no net moment, has a gap that is 0.07 eV wider.", "The electrons with a U may settle in several states, and this is the lowest that a search found in this cell."]}, "run_times": {"this_property": ["r²SCAN+U single point with electric field gradients (18 atoms, 196 k-points, spin-polarised, 800 eV cutoff): 52 s on 16 vCPUs (Intel Xeon).", "r²SCAN+U single point (18 atoms, 196 k-points, spin-polarised): 10 s on 16 vCPUs (AMD EPYC).", "Together these used 17 vCPU-minutes."]}}